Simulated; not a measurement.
{"series": "Ions by the loss of OH from B(OH)2X, in the gas", "what_changes": "the ligand X", "about": "These values are gathered from the members' own records, and the series may have further members that aren't given here. A pair of members is compared in the methods that have both. The methods disagree on it if two put it in opposite orders, each by more than any stated margin, and it's otherwise too close to tell if one is within that margin. Signs are counted likewise. A percentage is null where the mean size is within the margin. Agreement between methods doesn't show that they're right.", "quantities": [{"quantity": "the threshold at 0 K of dissociative attachment, with the electron on what is lost, in eV", "methods_and_checks": ["A threshold is the least energy that an electron has to bring for the parts at rest, with no barrier or resonance calculated, and a negative one means that the step gives out energy. Single points in PySCF, in a triple-zeta basis with diffuse functions (quadruple zeta for CCSD(T)), on ωB97X-D3(BJ) structures, with a shared spin–orbit shift and, unless the value is vertical, zero-point energy. A member may never have been made. Each ion has the lowest form that any start reached. Other isomers weren't searched for, and may lie lower. Thresholds of attachment aren't checked against measurements."], "members": [{"member": "e⁻ + BH(OH)2 → BH(OH) + OH⁻ (X = H)", "ωB97M-V": 4.7, "PBE0-D3(BJ)": 4.63, "r²SCAN-D4": 4.52, "B2GP-PLYP-D3(BJ)": 4.57, "CCSD(T)": 4.58}, {"member": "e⁻ + BMe(OH)2 → BMe(OH) + OH⁻ (X = Me)", "ωB97M-V": 4.65, "PBE0-D3(BJ)": 4.55, "r²SCAN-D4": 4.45, "B2GP-PLYP-D3(BJ)": 4.51, "CCSD(T)": 4.54}, {"member": "e⁻ + BF(OH)2 → BF(OH) + OH⁻ (X = F)", "ωB97M-V": 4.68, "PBE0-D3(BJ)": 4.59, "r²SCAN-D4": 4.47, "B2GP-PLYP-D3(BJ)": 4.54, "CCSD(T)": 4.57}, {"member": "e⁻ + BCl(OH)2 → BCl(OH) + OH⁻ (X = Cl)", "ωB97M-V": 4.64, "PBE0-D3(BJ)": 4.54, "r²SCAN-D4": 4.42, "B2GP-PLYP-D3(BJ)": 4.49, "CCSD(T)": 4.51}, {"member": "e⁻ + B(OH)3 → B(OH)2 + OH⁻ (X = OH, hydroxo)", "ωB97M-V": 4.62, "PBE0-D3(BJ)": 4.53, "r²SCAN-D4": 4.41, "B2GP-PLYP-D3(BJ)": 4.49, "CCSD(T)": 4.52}], "agreement": {"margin": 0.05, "all methods": {"on_each_member's_sign": {"agree": 5, "disagree": 0}, "on_each_pair's_order": {"agree": 2, "disagree": 0, "too_close_to_tell": 8}}, "PBE0-D3(BJ) against ωB97M-V": {"on_each_member's_sign": {"agree": 5, "disagree": 0}, "on_each_pair's_order": {"agree": 3, "disagree": 0, "too_close_to_tell": 7}, "mean_difference": -0.09, "mean_absolute_difference_as_percent_of_the_mean_size": 1.9, "mean_absolute_difference_in_changes_between_members_as_percent_of_their_mean_size": null}, "r²SCAN-D4 against ωB97M-V": {"on_each_member's_sign": {"agree": 5, "disagree": 0}, "on_each_pair's_order": {"agree": 3, "disagree": 0, "too_close_to_tell": 7}, "mean_difference": -0.204, "mean_absolute_difference_as_percent_of_the_mean_size": 4.4, "mean_absolute_difference_in_changes_between_members_as_percent_of_their_mean_size": null}, "B2GP-PLYP-D3(BJ) against ωB97M-V": {"on_each_member's_sign": {"agree": 5, "disagree": 0}, "on_each_pair's_order": {"agree": 2, "disagree": 0, "too_close_to_tell": 8}, "mean_difference": -0.138, "mean_absolute_difference_as_percent_of_the_mean_size": 3.0, "mean_absolute_difference_in_changes_between_members_as_percent_of_their_mean_size": null}, "CCSD(T) against ωB97M-V": {"on_each_member's_sign": {"agree": 5, "disagree": 0}, "on_each_pair's_order": {"agree": 2, "disagree": 0, "too_close_to_tell": 8}, "mean_difference": -0.114, "mean_absolute_difference_as_percent_of_the_mean_size": 2.4, "mean_absolute_difference_in_changes_between_members_as_percent_of_their_mean_size": null}}}, {"quantity": "the threshold at 0 K of dissociative ionisation, in eV", "methods_and_checks": ["A threshold is the least energy that an electron has to bring for the parts at rest, with no barrier or resonance calculated, and a negative one means that the step gives out energy. Single points in PySCF, in a triple-zeta basis with diffuse functions (quadruple zeta for CCSD(T)), on ωB97X-D3(BJ) structures, with a shared spin–orbit shift and, unless the value is vertical, zero-point energy. A member may never have been made. Each ion has the lowest form that any start reached. Other isomers weren't searched for, and may lie lower. The check that follows covers only the members that are marked as within it. On 16 measured thresholds of dissociative ionisation (of halomethanes, three hydrides and three carbonyls), ωB97M-V is off by a mean of 0.25 eV (2.1%), which passes the limit of 3% that was set beforehand, as do its trends."], "members": [{"member": "e⁻ + BH(OH)2 → BH(OH)⁺ + OH + 2 e⁻ (X = H)", "ωB97M-V": 13.22, "PBE0-D3(BJ)": 13.29, "r²SCAN-D4": 13.28, "B2GP-PLYP-D3(BJ)": 13.23, "CCSD(T)": 13.31}, {"member": "e⁻ + BMe(OH)2 → BMe(OH)⁺ + OH + 2 e⁻ (X = Me)", "ωB97M-V": 12.38, "PBE0-D3(BJ)": 12.39, "r²SCAN-D4": 12.36, "B2GP-PLYP-D3(BJ)": 12.4, "CCSD(T)": 12.53}, {"member": "e⁻ + BF(OH)2 → BF(OH)⁺ + OH + 2 e⁻ (X = F)", "ωB97M-V": 13.86, "PBE0-D3(BJ)": 13.88, "r²SCAN-D4": 13.86, "B2GP-PLYP-D3(BJ)": 13.88, "CCSD(T)": 13.98}, {"member": "e⁻ + BCl(OH)2 → BCl(OH)⁺ + OH + 2 e⁻ (X = Cl)", "ωB97M-V": 13.26, "PBE0-D3(BJ)": 13.27, "r²SCAN-D4": 13.24, "B2GP-PLYP-D3(BJ)": 13.25, "CCSD(T)": 13.37}, {"member": "e⁻ + B(OH)3 → B(OH)2⁺ + OH + 2 e⁻ (X = OH, hydroxo)", "ωB97M-V": 12.96, "PBE0-D3(BJ)": 12.96, "r²SCAN-D4": 12.94, "B2GP-PLYP-D3(BJ)": 12.98, "CCSD(T)": 13.11}], "agreement": {"margin": 0.05, "all methods": {"on_each_member's_sign": {"agree": 5, "disagree": 0}, "on_each_pair's_order": {"agree": 9, "disagree": 0, "too_close_to_tell": 1}}, "PBE0-D3(BJ) against ωB97M-V": {"on_each_member's_sign": {"agree": 5, "disagree": 0}, "on_each_pair's_order": {"agree": 9, "disagree": 0, "too_close_to_tell": 1}, "mean_difference": 0.022, "mean_absolute_difference_as_percent_of_the_mean_size": 0.2, "mean_absolute_difference_in_changes_between_members_as_percent_of_their_mean_size": 4.6}, "r²SCAN-D4 against ωB97M-V": {"on_each_member's_sign": {"agree": 5, "disagree": 0}, "on_each_pair's_order": {"agree": 9, "disagree": 0, "too_close_to_tell": 1}, "mean_difference": 0.0, "mean_absolute_difference_as_percent_of_the_mean_size": 0.2, "mean_absolute_difference_in_changes_between_members_as_percent_of_their_mean_size": 5.5}, "B2GP-PLYP-D3(BJ) against ωB97M-V": {"on_each_member's_sign": {"agree": 5, "disagree": 0}, "on_each_pair's_order": {"agree": 9, "disagree": 0, "too_close_to_tell": 1}, "mean_difference": 0.012, "mean_absolute_difference_as_percent_of_the_mean_size": 0.1, "mean_absolute_difference_in_changes_between_members_as_percent_of_their_mean_size": 2.1}, "CCSD(T) against ωB97M-V": {"on_each_member's_sign": {"agree": 5, "disagree": 0}, "on_each_pair's_order": {"agree": 9, "disagree": 0, "too_close_to_tell": 1}, "mean_difference": 0.124, "mean_absolute_difference_as_percent_of_the_mean_size": 0.9, "mean_absolute_difference_in_changes_between_members_as_percent_of_their_mean_size": 4.9}}}, {"quantity": "the threshold at 0 K of dissociative attachment, with the electron on what remains, in eV", "methods_and_checks": ["A threshold is the least energy that an electron has to bring for the parts at rest, with no barrier or resonance calculated, and a negative one means that the step gives out energy. Single points in PySCF, in a triple-zeta basis with diffuse functions (quadruple zeta for CCSD(T)), on ωB97X-D3(BJ) structures, with a shared spin–orbit shift and, unless the value is vertical, zero-point energy. A member may never have been made. Each ion has the lowest form that any start reached. Other isomers weren't searched for, and may lie lower. Thresholds of attachment aren't checked against measurements."], "members": [{"member": "e⁻ + BH(OH)2 → BH(OH)⁻ + OH (X = H)", "ωB97M-V": 6.27, "PBE0-D3(BJ)": 6.26, "r²SCAN-D4": 6.24, "B2GP-PLYP-D3(BJ)": 6.36, "CCSD(T)": 6.23}, {"member": "e⁻ + BMe(OH)2 → BMe(OH)⁻ + OH (X = Me)", "ωB97M-V": 6.16, "PBE0-D3(BJ)": 6.14, "r²SCAN-D4": 6.11, "B2GP-PLYP-D3(BJ)": 6.19, "CCSD(T)": 6.07}, {"member": "e⁻ + BF(OH)2 → BF(OH)⁻ + OH (X = F)", "ωB97M-V": 5.52, "PBE0-D3(BJ)": 5.56, "r²SCAN-D4": 5.55, "B2GP-PLYP-D3(BJ)": 5.62, "CCSD(T)": 5.54}, {"member": "e⁻ + BCl(OH)2 → BCl(OH)⁻ (as loosely held pieces) + OH (X = Cl)", "note": "BCl(OH)⁻ has 1 stretched or broken B–Cl bond (3.95 Å). Without the long bond, its pieces are BOH (Hirshfeld charge -0.41) and Cl (Hirshfeld charge -0.59). So this value isn't comparable with an intact ion's.", "ωB97M-V": 4.26, "PBE0-D3(BJ)": 4.37, "r²SCAN-D4": 4.31, "B2GP-PLYP-D3(BJ)": 4.32, "CCSD(T)": 4.26}, {"member": "e⁻ + B(OH)3 → B(OH)2⁻ + OH (X = OH, hydroxo)", "ωB97M-V": 5.76, "PBE0-D3(BJ)": 5.78, "r²SCAN-D4": 5.75, "B2GP-PLYP-D3(BJ)": 5.83, "CCSD(T)": 5.74}], "agreement": {"margin": 0.05, "all methods": {"on_each_member's_sign": {"agree": 5, "disagree": 0}, "on_each_pair's_order": {"agree": 10, "disagree": 0}}, "PBE0-D3(BJ) against ωB97M-V": {"on_each_member's_sign": {"agree": 5, "disagree": 0}, "on_each_pair's_order": {"agree": 10, "disagree": 0}, "mean_difference": 0.028, "mean_absolute_difference_as_percent_of_the_mean_size": 0.7, "mean_absolute_difference_in_changes_between_members_as_percent_of_their_mean_size": 6.7}, "r²SCAN-D4 against ωB97M-V": {"on_each_member's_sign": {"agree": 5, "disagree": 0}, "on_each_pair's_order": {"agree": 10, "disagree": 0}, "mean_difference": -0.002, "mean_absolute_difference_as_percent_of_the_mean_size": 0.6, "mean_absolute_difference_in_changes_between_members_as_percent_of_their_mean_size": 5.6}, "B2GP-PLYP-D3(BJ) against ωB97M-V": {"on_each_member's_sign": {"agree": 5, "disagree": 0}, "on_each_pair's_order": {"agree": 10, "disagree": 0}, "mean_difference": 0.07, "mean_absolute_difference_as_percent_of_the_mean_size": 1.3, "mean_absolute_difference_in_changes_between_members_as_percent_of_their_mean_size": 3.6}, "CCSD(T) against ωB97M-V": {"on_each_member's_sign": {"agree": 5, "disagree": 0}, "on_each_pair's_order": {"agree": 10, "disagree": 0}, "mean_difference": -0.026, "mean_absolute_difference_as_percent_of_the_mean_size": 0.6, "mean_absolute_difference_in_changes_between_members_as_percent_of_their_mean_size": 5.6}}}]}